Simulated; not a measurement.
{"formula": "Fe3Al13", "space_group": "R3c", "property": "surface energy and work function", "of": {"face": "(0 2 -2 1)", "terminations": ["Al, with FeAl2 at 0.18 Å, Al at 0.35 Å and Fe at 0.89 Å beneath it as cut", "Fe, with Al at 0.20 Å beneath it as cut"]}, "method": {"name": "r²SCAN on a slab", "program": "dft", "known_error": "In our r²SCAN tests, work functions were 0.2 eV too low on average and up to 0.7 (37 faces of 16 crystals), and five elements' mean surface energies within 21% of measurement; compounds' are untested."}, "notes": ["The slab has no spin, so any moment that Fe would take up at the face is left out.", "The surface stress is rough: in our test on one face of a metal, it went from 0.8 to 1.9 N/m with the mesh and the thickness.", "The cut breaks 34.9 Al–Al (2.64 to 3.20 Å) and 15.9 Fe–Al (2.44 to 3.01 Å) bonds per nm², for the two new faces together.", "The slab's two sides differ, so its energy and stress are their means, and any pair of numbers is in the order of the terminations.", "The slab is bare and stoichiometric. A learned potential (PET-OMat) chose its cut and starting positions, from which r²SCAN relaxed it, with its middle held. A reconstruction may have been missed, and no other thickness was tried.", "The remaining notes are on the crystal's structure and ground state.", "r²SCAN puts the magnetic metals Cr, Fe and Co too low in energy beside many of their compounds, so one that has been made can seem unstable, most of all where that element is among its competing phases."], "structure": {"cell": {"a": 14.385, "c": 7.644}, "sites": [["Fe", "18b", 0.001, 0.1736, 0], ["Al", "6a", 0, 0, 0.4895], ["Al", "18b", 0.0012, 0.3611, 0.497], ["Al", "18b", 0.0317, 0.1818, 0.3317], ["Al", "18b", 0.1668, 0.3348, 0.0833], ["Al", "18b", 0.1743, 0.0292, 0.6693]], "relaxed_in": "r²SCAN", "starting_structure": "a calculated one from the Open Quantum Materials Database", "slab": {"atoms": 96, "thickness_A": 14.5, "surface_cell": {"a": 9.74, "b": 9.74, "gamma": 95.1}}}, "values": {"mean_surface_energy_J_per_m2": 1.51, "work_function_eV": [4.2, 4.26], "mean_tensile_surface_stress_averaged_over_directions_N_per_m": 2.1, "outer_atoms_move_out_from_slab_middle_A": [{"Al": -0.14}, {"Fe": -0.36}]}, "ground_state": {"method": "r²SCAN", "program": "dft", "energy_above_hull_meV_per_atom": 15, "magnetic_order": "none"}, "notes_on_the_results": {"notes": ["Another cut of this face gives 1.52 J/m², as the mean of its two sides."]}, "run_times": {"this_property": ["The learned potential PET-OMat, first guess at the structure, which DFT may not use (32 atoms): 13 s on 4 vCPUs (AMD EPYC).", "The learned potential PET-OMat, screening and relaxations of candidate slabs, 4 runs: from 62 s (at most 112 atoms, 1 face) to 4.9 min (at most 200 atoms, 7 faces) on 16 vCPUs, summing to 10 min.", "r²SCAN relaxation in a fixed cell, 6 runs (cell with vacuum): from 72 s (64 atoms, 25 k-points, 8 steps) to 2.9 min (64 atoms, 25 k-points, 5 steps) on 16 vCPUs, summing to 11 min.", "r²SCAN relaxation in a fixed cell (64 atoms, 25 k-points, cell with vacuum, 5 steps): 7 s on one H100 GPU.", "r²SCAN single point, 2 runs: 6 s (64 atoms, 49 k-points, cell with vacuum) and 7 s (32 atoms, 560 k-points) on one H100 GPU.", "r²SCAN single point, 7 runs: from 64 s (32 atoms, 490 k-points) to 4.7 min (64 atoms, 56 k-points, cell with vacuum) on 16 vCPUs, summing to 16 min.", "r²SCAN single point (32 atoms, 504 k-points): 4.3 min on 4 vCPUs (Intel Xeon 6975P-C).", "Together these used 10 vCPU-hours and 20 s of an H100.", "These runs were for 7 cuts of its faces together."]}}